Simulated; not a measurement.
{"formula": "Ta2Si", "space_group": "Pnma", "property": "surface energy and work function", "of": {"face": "(1 0 0)", "terminations": ["Ta, with Ta at 0.52 Å beneath it as cut", "Ta, with 2 Si at 0.74 Å beneath it as cut"]}, "method": {"name": "r²SCAN on a slab", "program": "dft", "known_error": "In our r²SCAN tests, work functions were 0.2 eV too low on average and up to 0.7 (37 faces of 16 crystals), and five elements' mean surface energies within 21% of measurement; compounds' are untested."}, "notes": ["The surface stress is rough: in our test on one face of a metal, it went from 0.8 to 1.9 N/m with the mesh and the thickness.", "The cut breaks 27.6 Ta–Ta (2.77 to 3.34 Å) and 24.2 Ta–Si (2.64 to 2.95 Å) bonds per nm², for the two new faces together.", "The slab's two sides differ, so its energy and stress are their means, and any pair of numbers is in the order of the terminations.", "The slab is bare and stoichiometric. A learned potential (PET-OMat) chose its cut and starting positions, from which r²SCAN relaxed it, with its middle held. A reconstruction may have been missed, and no other thickness was tried.", "The values leave out spin–orbit coupling."], "caution": "The crystal's structure or ground state is in some doubt; see the notes after the results.", "values": {"mean_surface_energy_J_per_m2": 3.11, "work_function_eV": [4.43, 3.66], "mean_tensile_surface_stress_averaged_over_directions_N_per_m": 2.4, "outer_atoms_move_out_from_slab_middle_A": [{"Ta": -0.26}, {"Ta": -0.16}]}, "structure": {"cell": {"a": 6.729, "b": 3.488, "c": 8.297}, "sites": [["Ta", "4c", 0.039, 0.25, 0.1689], ["Ta", "4c", 0.1404, 0.25, 0.5628], ["Si", "4c", 0.2528, 0.25, 0.8582]], "relaxed_in": "r²SCAN", "starting_structure": "a calculated one from the Open Quantum Materials Database", "slab": {"atoms": 24, "thickness_A": 13.5, "surface_cell": {"a": 3.49, "b": 8.3, "gamma": 90.0}}}, "ground_state": {"method": "r²SCAN", "program": "dft", "energy_above_hull_meV_per_atom": 29, "magnetic_order": "none"}, "notes_on_the_results": {"notes": ["Another cut of this face gives 2.85 J/m².", "The remaining notes are on the crystal's structure and ground state.", "The crystal lies 29 meV per atom above another structure of this formula, one from the Materials Project in space group I4/mcm."]}, "run_times": {"this_property": ["The learned potential PET-OMat, first guess at the structure, which DFT may not use (12 atoms): 8 s on 4 vCPUs (AMD EPYC).", "The learned potential PET-OMat, screening and relaxations of candidate slabs, 3 runs (at most 112 atoms): from 30 s (1 face) to 2.2 min (14 faces) on 16 vCPUs, summing to 3.5 min.", "r²SCAN relaxation in a fixed cell, 4 runs (cell with vacuum): from 29 s (24 atoms, 55 k-points, 5 steps) to 1.8 min (60 atoms, 20 k-points, 6 steps) on 16 vCPUs (AMD EPYC), summing to 3.4 min.", "r²SCAN single point, 7 runs: from 12 s (12 atoms, 1,120 k-points) to 60 s (60 atoms, 42 k-points, cell with vacuum) on 16 vCPUs (AMD EPYC), summing to 3.1 min.", "Together these used 2.7 vCPU-hours.", "These runs were for 4 cuts of its faces together."]}}